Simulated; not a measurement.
{"step": "N2H4* → NH2NH* + H*", "covered_by": "acac*, 3 in the cell, or 1.9 a nm²", "abbreviations": {"acac": "acetylacetonate, C5H7O2"}, "face": "Ru(0001)", "about": "Part of a network of reactions for the thermal atomic layer deposition of Ru on itself. The slab was cut from the crystal at rev-vdW-DF2's lattice (a = 2.711, c = 4.276 Å), and is 6.4 Å thick, with its lowest 50% of atoms held. In rev-vdW-DF2's tests of this slab with Cl, CO and an adatom, a finer k-mesh than the energies' moved an energy of adsorption by up to 0.01 eV (0.5%), a wider cell (where the site was the same) by 0.01 eV (0.6%), and more held layers by 0.07 eV (3.3%), where the percentages are of those energies' mean size.", "method": "Plane-wave PAW DFT in our DFT code. rev-vdW-DF2 made the structures and vibrations, from starts that learned potentials proposed, and r²SCAN+rVV10, optB88-vdW and RPBE are single points on those structures. optB88-vdW is close kin to rev-vdW-DF2, so their agreement shows little. RPBE has no dispersion, so it binds large fragments too weakly, to the slab and to each other. A star marks what is adsorbed. Energies are electronic, with no zero-point energy unless they say so. PET-MAD ran with D3 dispersion. The slab is Ru100, with its lowest 50 atoms held, in a cell of 1.59 nm² by 25 Å, with a dipole correction. Its k-mesh is 2×2 shifted for structures and 3×3 shifted for energies, which are extrapolated from a Gaussian smearing of 0.2 eV. Each energy had a search for lower electronic states. rev-vdW-DF2's also tested for a magnet, and the other methods have spin only where it found one. In a bond or a structure the slab's atoms are marked (s) and the layer's (l), and z is from the slab's highest atom under the layer alone. Atoms count as bonded within 1.22 times the sum of their covalent radii plus 0.1 Å, and hollows of different stacking aren't told apart. Wavenumbers are with the slab held still, so by the reduced mass the stretch of a bond to one of its atoms is too low, by up to about half where that atom is much the lighter. The layer is held still too, so the stretch of a heavy atom's bond to one of its light atoms can be several times too low. The layer's copies are spectators, and whatever the equation names is added to them. Every structure has that same count, which stay whole on the slab but are arranged anew, and its energy is taken against the layer alone, as its own search arranged it, which needn't be the lowest way. What is added can squeeze the spectators into the rest of a small cell, which can cost more than on a wide face at this coverage. Only a metal atom that is added, bare or in a complex, may bond to spectators, and not if one of its ligands is their like. Any other bond to one counts as another species, and so as another step. Whether such a layer would form, or last at a process's temperature, isn't tested here. Each reactant and product is at its lowest found, in a cell of its own with the whole layer.", "the_layer_alone_in_rev-vdW-DF2": {"copies_by_their_bonds": {"C to 1 Ru (×2); C to 2 Ru; O to 2 Ru (×2)": 3}}, "search": "The learned potential PET-MAD began 18 scans and 40 guesses with the bonds half made, tried tops in 80 further arrangements of the spectators, and refined the lowest. Another search began from a low pose of N2H4* that DFT had relaxed, and DFT also tried pulling that apart. DFT tried only the lowest few paths, and a lower one may exist. Moves between sites, of the spectators too, are taken to be faster than the step.", "known_errors": ["Against 15 barriers of small molecules on Ru, Rh, Ir and NiAl, derived from measurements (three are those of functionals that match molecular beams, one of them RPBE), the mean absolute error was 0.41 eV (46% of the mean size) in rev-vdW-DF2, 0.50 (55%) in r²SCAN+rVV10, 0.35 (39%) in optB88-vdW and 0.16 (18%) in RPBE. On average rev-vdW-DF2 put the 7 from the gas 0.56 eV (77%) too low, the 5 splittings on the surface 0.29 eV (31%) too low and the 3 recombinations 0.28 eV (22%) too high. In rev-vdW-DF2, 29 differences between them of over 0.2 eV (0.87 on average) were 58% off, and 86% had the right sign. So rev-vdW-DF2 missed our pass mark (0.2 eV and 25%, with differences under 50% off and 85% right in sign). RPBE met it. Trends between faces are barely tested. No measured case had a halogen, a precursor or a large ligand, or was on Mo or a silicide.", "That check is of clean faces. Among spectators only two values were checked, water's binding among O on Ru and CO's barrier to burning among O on Rh (with 0.44 of a layer, against the measured 0.5), and the mean absolute error was 0.18 eV (20% of the mean size) in rev-vdW-DF2, 0.33 (37%) in r²SCAN+rVV10, 0.18 (21%) in optB88-vdW and 0.27 (30%) in RPBE. These are too few for a pass.", "A lower arrangement may exist. A fragment that is no step's reactant has seldom had such a start.", "Of 161 random states and tops on covered faces, a search twice as long from another seed found one lower by over 0.1 eV for 29 (18%), by 1.12 eV at most, and only a higher one for 25. It found one for 1 of the 2 that had none.", "In 14 random cases with no spin in the narrower cells, VASP's r²SCAN+rVV10 gave the saddles' heights over their two ends within 0.008 eV of this program's on average (1.0% of their mean size), and 0.04 eV at worst."], "outcome": "The top is a saddle that was converged on DFT's forces, with a negative curvature along its mode. DFT relaxations from its two sides gave the structures before and after it. Those could stop at 0.05 eV/Å, so either may be a shelf and no true minimum.", "top_above_the_reactants_eV": {"covered": {"rev-vdW-DF2": 1.44, "r²SCAN+rVV10": 1.58, "optB88-vdW": 1.53, "RPBE": 1.66, "range": "0.22 eV, 14% of their mean size (0.14 eV without RPBE)"}, "clean": {"rev-vdW-DF2": 0.86, "r²SCAN+rVV10": 0.93, "optB88-vdW": 0.9, "RPBE": 0.92}}, "top_above_the_free_molecule_eV": {"covered": {"rev-vdW-DF2": -0.84, "r²SCAN+rVV10": -0.92, "optB88-vdW": -0.79, "RPBE": 0.5, "range": "1.42 eV, 186% of their mean size (0.13 eV without RPBE)", "signs": "differ, but only by RPBE's"}, "clean": {"rev-vdW-DF2": -0.87, "r²SCAN+rVV10": -0.98, "optB88-vdW": -0.78, "RPBE": 0.13}}, "top_above_the_products_eV": {"covered": {"rev-vdW-DF2": 1.41, "r²SCAN+rVV10": 1.5, "optB88-vdW": 1.42, "RPBE": 1.33, "range": "0.17 eV, 12% of their mean size (0.09 eV without RPBE)"}, "clean": {"rev-vdW-DF2": 1.6, "r²SCAN+rVV10": 1.74, "optB88-vdW": 1.58, "RPBE": 1.53}}, "reaction_energy_eV": {"covered": {"rev-vdW-DF2": 0.03, "r²SCAN+rVV10": 0.08, "optB88-vdW": 0.11, "RPBE": 0.33, "range": "0.30 eV, 218% of their mean size (0.08 eV without RPBE)", "signs": "too near zero to tell"}, "clean": {"rev-vdW-DF2": -0.74, "r²SCAN+rVV10": -0.81, "optB88-vdW": -0.68, "RPBE": -0.61}}, "rise_of_the_top_from_the_clean_face_eV": {"rev-vdW-DF2": 0.03, "r²SCAN+rVV10": 0.06, "optB88-vdW": -0.01, "RPBE": 0.37, "range": "0.38 eV, 323% of their mean size (0.07 eV without RPBE)", "signs": "too near zero to tell"}, "rates": {"about": "By transition-state theory, at kT/h over the highest in free energy of the top and the two sides, with no tunnelling, diffusion or count of equivalent paths. Where two fragments meet, a constant is per site, and is to be multiplied by both coverages. The adsorbate's atoms vibrate harmonically on a rigid slab, with imaginary modes and those under 50 cm⁻¹ raised to that, which understates the entropy of what is loosely bound. They leave out the layer's own vibrations and the entropy of its arrangements.", "°C": [200, 300, 400], "forward": {"rev-vdW-DF2_zero_point_change_to_the_top_eV": -0.27, "rev-vdW-DF2_prefactor_over_the_top_at_300_°C_per_s": "2.7e+13", "log10_rate_constant_per_s": {"rev-vdW-DF2": [0.9, 3.2, 4.8], "r²SCAN+rVV10": [-0.7, 1.9, 3.7], "optB88-vdW": [-0.1, 2.4, 4.1], "RPBE": [-1.5, 1.2, 3.2], "range": [2.4, 2.0, 1.6], "range_without_RPBE": [1.6, 1.3, 1.1]}}, "backward": {"rev-vdW-DF2_zero_point_change_to_the_top_eV": -0.09, "rev-vdW-DF2_prefactor_over_the_top_at_300_°C_per_s": "3.3e+13", "log10_rate_constant_per_s": {"rev-vdW-DF2": [-0.7, 1.9, 3.7], "r²SCAN+rVV10": [-1.7, 1.0, 3.0], "optB88-vdW": [-0.8, 1.8, 3.6], "RPBE": [0.2, 2.6, 4.3], "range": [1.9, 1.6, 1.3], "range_without_RPBE": [1.0, 0.9, 0.7]}}, "from_the_gas": {"about": "Of an ideal gas that is trapped at every collision, and then either leaves or takes this step, on 15 sites a nm². It assumes a free way to where the path begins, which may be a ready hole in the layer, so the real chance may be orders of magnitude lower.", "collisions_per_site_and_s_at_10_Pa": [14000.0, 13000.0, 12000.0], "log10_chance_per_collision_if_the_way_in_is_free": {"rev-vdW-DF2": [0.0, 0.0, 0.0], "r²SCAN+rVV10": [0.0, 0.0, 0.0], "optB88-vdW": [0.0, 0.0, 0.0], "RPBE": [-8.2, -7.5, -6.9], "range": [8.2, 7.5, 6.9], "range_without_RPBE": [0.0, 0.0, 0.0]}}}, "in_rev-vdW-DF2": {"apart": {"N2H4*": "N to 1 Ru (×2)", "H*": "H to 3 Ru", "NH2NH*": "N to 2 Ru; N to 1 Ru"}, "along_the_path": {"before": {"eV_against_the_top_on_the_structures_mesh": -1.13, "parting_N4–H6_Å": 1.03, "bonded": "N to 1 Ru (×2)"}, "top": {"eV_against_the_top_on_the_structures_mesh": 0.0, "parting_N4–H6_Å": 1.44, "bonded": "N to 1 Ru (×2); H to 1 Ru"}, "after": {"eV_against_the_top_on_the_structures_mesh": -0.54, "parting_N4–H6_Å": 2.26, "bonded": "N to 1 Ru (×2); H to 3 Ru"}}, "at_the_top": {"bonds_to_the_slab_Å": {"N1–Ru(s)": [2.17], "N4–Ru(s)": [2.16], "H6–Ru(s)": [1.83]}, "own_bonds_Å": {"N1–H2": 1.04, "N1–H3": 1.03, "N1–N4": 1.45, "N4–H5": 1.03}, "bader_charge_e": -0.06, "bader_charges_e": {"N1": -0.7, "H2": 0.43, "H3": 0.38, "N4": -0.68, "H5": 0.4, "H6": 0.1}, "work_function_eV": {"the_layer_alone": 4.08, "with_it": 3.99}, "wavenumbers_cm-1": "1265i 181 196 206 291 397 537 594 669 901 1102 1180 1215 1345 1540 3165 3287 3329", "to_the_nearest_spectators_Å": ["H2–O(l) 1.91", "H6–H(l) 2.11", "H3–H(l) 2.23"], "structure_Å": "N1 0.00 0.00 1.96; H2 0.67 -0.70 2.34; H3 -0.87 0.03 2.52; N4 0.60 1.32 1.97; H5 1.52 1.30 2.42; H6 -0.15 2.24 1.16; Ru(s) -0.28 -0.59 -0.11; Ru(s) 1.06 1.71 -0.11; O(l) 1.92 -1.97 1.67; H(l) -0.98 3.41 2.70; H(l) -1.98 -1.91 2.53"}}, "notes": ["Some of the clean face's values are from a cell of another width."], "doubts": ["The barrier to getting through the layer from the gas has no estimate here, and may be what limits this step."], "run_times": ["a search for a fragment's layers with the learned potential PET-MAD (226 atoms): 8,138 s on 16 vCPUs (AMD EPYC).", "anneals by molecular dynamics, and relaxations with a learned potential, and not DFT (142 atoms): 126 s on one shared H100.", "relaxations with a learned potential, and not DFT (142 atoms): 2 s on one shared H100.", "rev-vdW-DF2 relaxation of a slab in our DFT code, 4 runs (142 atoms): 191 to 346 s each on 16 vCPUs (AMD EPYC, Intel Xeon).", "rev-vdW-DF2 single point on a slab in our DFT code, with a search for lower electronic states, 4 runs (142 to 148 atoms): 81 to 1,484 s each on 16 vCPUs (AMD EPYC, Intel Xeon).", "a search for a fragment's poses with the learned potential PET-MAD (106 atoms): 143 s on 16 vCPUs (AMD EPYC).", "a search for a step's saddles with the learned potential PET-MAD, 3 runs (106 to 148 atoms): 1,764 to 3,864 s each on 16 vCPUs (AMD EPYC, Intel Xeon).", "a search for a fragment's poses among spectators with the learned potential PET-MAD (148 atoms): 864 s on 16 vCPUs (AMD EPYC).", "rev-vdW-DF2 search for a saddle and its ends in our DFT code, with the learned potential PET-MAD choosing the steps, 3 runs (148 atoms): 2,460 to 4,394 s each on 16 vCPUs (AMD EPYC, Intel Xeon).", "r²SCAN+rVV10 single point on a slab in our DFT code, with a search for lower electronic states, 2 runs (142 to 148 atoms): 417 to 1,605 s each on 16 vCPUs (AMD EPYC, Intel Xeon).", "optB88-vdW single point on a slab in our DFT code, with a search for lower electronic states, 2 runs (142 to 148 atoms): 172 to 200 s each on 16 vCPUs (AMD EPYC, Intel Xeon).", "RPBE single point on a slab in our DFT code, with a search for lower electronic states, 2 runs (142 to 148 atoms): 131 to 133 s each on 16 vCPUs (AMD EPYC).", "rev-vdW-DF2 force constants of an adsorbate by finite differences in our DFT code (148 atoms): 2,532 s on 16 vCPUs (Intel Xeon)."]}